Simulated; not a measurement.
{"material": "I4/mmm SrGa₄(112) on P6₃/mmc PtSn(10-11)", "family": "joints between two conductors", "design": {"substrate": "PtSn", "film": "SrGa4", "fit": 1}, "method": "One abrupt interface between two stoichiometric slabs in vacuum, at 0 K, with the film strained to the substrate. Indices are on the axes of each space group's standard setting. Each crystal was relaxed beforehand in r²SCAN+rVV10 in VASP. The learned potential PET-MAD ranked its faces and endings, and with D3 chose the arrangement, and but for magnetic metals and some other magnets set the film's thinning and inner displacements and each slab's far face, which DFT holds as they are. r²SCAN+rVV10 in our DFT code (PAW, 480 eV, dipole correction) relaxed up to 6 Å on each side of the interface, and the same atoms of each slab alone, for up to three pairs of endings. The values are those of the pair with the highest work of separation less the cost of its two cuts, which is the potential's less what the bare slabs gain in DFT.", "check_against_measurements": {"summary": "The works were compared with published values for 30 pairs. The 6 pairs of solid elements, whose values rest on estimated surface energies, were 0.27 J/m² off (root mean square), but the 24 of a metal on a carbide, nitride or boride, mostly measured as liquid drops and then raised by 28% (the median by which the solid metals' calculated surface energies exceed their liquids' measured surface tensions), were 1.3 J/m² too high on average, and their differences hardly beat predicting none (1.15 against 1.26 J/m²). The work functions of 41 faces, nearly all of elements, were 0.31 eV off, and 0.11 eV too low on average. Works between other compounds, and the distance, are unchecked. About a fifth of the library was added after this comparison: most of its magnets, ordered alloys and semimetals, every crystal of over 24 atoms, and those with Pr, Nd or a noble gas.", "properties": {"work of separation": {"bar": "missed, with an error in a change of 1.18 J/m², against a bar of 0.45 and 1.44 for predicting no change", "least_change_taken_as_resolved": "1.45 J/m²"}, "contact potential": {"bar": "missed, with an error in a change of 0.41 eV, against a bar of 0.30 and 0.82 for predicting no change", "least_change_taken_as_resolved": "0.45 eV"}}}, "warnings": ["Nothing tests how far the two crystals would react in time, or whether this interface could be grown. Other faces, endings or oxygen contents can give very different values."], "substrate": {"formula": "PtSn", "space_group": "P6_3/mmc", "lattice_lengths_A": [4.128, 4.128, 5.466], "face": "(10-11)", "cells_in_the_ending": 1, "outer_planes_before_relaxing": "Pt, PtSn at 1.4 Å, Sn at 1.7 Å, Pt at 3.0 Å", "on_the_relaxed_bare_face": "each element's outermost atom lies at a depth of 0.0 Å for Pt and 0.8 Å for Sn", "bare_work_function_eV": 4.91}, "film": {"formula": "SrGa4", "space_group": "I4/mmm", "lattice_lengths_A": [4.405, 4.405, 10.643], "face": "(112)", "cells_in_the_ending": 1, "outer_planes_before_relaxing": "Ga, SrGa₂ at 0.6 Å, Ga at 1.3 Å, Ga at 2.7 Å", "on_the_relaxed_bare_face": "each element's outermost atom lies at a depth of 0.0 Å for Ga and 0.4 Å for Sr", "note": "The lattice lengths are the unstrained crystal's, and the bare levels the strained film's.", "bare_work_function_eV": 3.83}, "fit": "2 cells of SrGa₄(112) on 3 of PtSn(10-11), with [3-1-1] along [1-10-1], in 80.9 Å² and 98 atoms; the film is strained by +4.8% and +0.4% in the plane and −1.3% along its normal", "values": {"work_of_separation_J_per_m2": 2.16, "shortest_distance_across_A": 2.36, "contact_potential_eV": -1.08}, "standard_errors": {}, "definitions": {"work_of_separation_J_per_m2": "The energy to part the interface into two relaxed slabs, with the film still strained.", "shortest_distance_across_A": "The shortest distance between an atom of the substrate and one of the film.", "contact_potential_eV": "The film's work function less the substrate's, on the bare faces that join."}, "search": ["the learned potential PET-MAD, with D3's dispersion, relaxed 32 placings of 2 pairs of endings, and has a work of separation of 2.25 J/m² for this one", "PtSn ends, before relaxing and in one cell of its face, in Pt, PtSn at 1.4 Å, Sn at 1.7 Å, Pt at 3.0 Å", "SrGa₄ ends, before relaxing and in one cell of its face, in Ga, SrGa₂ at 0.6 Å, Ga at 1.3 Å, Ga at 2.7 Å"], "other_endings": ["in the same DFT with PtSn ending in PtSn, Sn at 0.5 Å, Pt at 1.7 Å, PtSn at 3.1 Å, which ranks 0.62 J/m² behind: contact potential −0.73 eV and work of separation 1.54 J/m², with a bare work function of 4.56 eV for PtSn and Ga–Pt nearest across (its joined cell's furthest atom, of Pt, moved 0.49 Å)"], "bonding": "shortest distance across 2.36 Å (Ga–Pt, the film's atom first); contacts within 1.17 times their covalent radii and 0.7 Å of both atoms' shortest: Ga–Pt 13.6 per nm² at 2.36–2.89 Å, Ga–Sn 1.2 per nm² at 2.93 Å, Sr–Pt 2.5 per nm² at 3.07–3.62 Å, Sr–Sn 3.7 per nm² at 3.36–3.62 Å", "structure": {"cell_A": [[-6.192, -6.532, 0.0], [6.192, -6.532, 0.0], [0.0, 0.0, 38.4]], "symbols": "Sn Pt Sn Pt Sn Pt Sn Pt Sn Pt Sn Pt Sn Pt Sn Pt Sn Pt Sn Pt Sn Pt Sn Pt Sn Pt Sn Pt Sn Pt Sn Pt Sn Pt Sn Pt Sn Pt Sn Pt Sn Pt Sn Pt Sn Pt Sn Pt Ga Sr Ga Ga Ga Ga Sr Ga Ga Ga Ga Sr Ga Ga Ga Ga Sr Ga Ga Ga Ga Sr Ga Ga Ga Ga Sr Ga Ga Ga Ga Sr Ga Ga Ga Ga Sr Ga Ga Ga Ga Sr Ga Ga Ga Ga Sr Ga Ga Ga", "substrate_atoms": 48, "positions_from_the_learned_potential_A": [[0.0, -5.2, 7.48], [-2.06, -3.42, 7.8], [0.0, -1.78, 7.92], [-2.07, -5.9, 9.12], [-2.06, -3.42, 10.44], [0.0, -1.6, 10.7], [0.0, -6.34, 10.91], [0.0, -3.91, 12.17], [-0.02, -1.49, 13.44], [0.0, -6.22, 13.67], [-2.05, -4.43, 13.98], [4.07, -8.53, 15.18], [0.01, -6.1, 16.42], [-1.98, -4.19, 16.86], [0.03, -2.38, 16.8], [-2.24, -6.86, 17.7], [4.13, -5.2, 7.48], [2.07, -3.42, 7.8], [-2.06, -8.31, 7.92], [2.06, -5.9, 9.12], [2.07, -3.42, 10.44], [-2.06, -8.13, 10.7], [4.13, -6.34, 10.91], [-2.06, -10.44, 12.17], [-2.02, -8.0, 13.42], [4.14, -6.22, 13.65], [2.06, -4.42, 13.85], [-4.11, -8.47, 15.09], [4.14, -6.11, 16.39], [1.96, -4.26, 16.52], [-2.12, -9.22, 16.74], [2.05, -6.4, 18.18], [-4.12, -5.2, 7.48], [0.01, -9.96, 7.8], [2.07, -8.31, 7.92], [-0.0, -12.43, 9.12], [0.0, -9.95, 10.44], [2.07, -8.13, 10.7], [-4.13, -6.34, 10.91], [2.06, -10.44, 12.17], [2.06, -8.01, 13.42], [-4.12, -6.21, 13.6], [0.0, -10.96, 13.93], [0.06, -8.54, 15.18], [-4.15, -5.85, 16.23], [-0.06, -10.81, 16.77], [2.08, -8.95, 17.1], [-5.83, -6.66, 18.19], [0.74, -12.06, 30.92], [-0.58, -2.26, 30.53], [-3.68, -7.34, 30.51], [2.51, -10.25, 30.51], [-1.76, -5.53, 30.14], [1.97, -8.8, 28.34], [0.83, -12.06, 27.73], [-2.27, -3.95, 27.9], [-2.27, -7.1, 27.89], [-0.31, -8.79, 27.22], [-2.65, -5.52, 25.8], [2.45, -8.79, 25.16], [-0.65, -7.15, 25.16], [-0.64, -3.91, 25.16], [-4.83, -5.53, 24.53], [-0.96, -2.3, 23.22], [-2.13, -5.56, 22.46], [0.92, -10.43, 22.5], [-5.21, -7.15, 22.53], [2.98, -8.9, 22.13], [0.68, -12.11, 20.47], [-0.5, -8.75, 19.7], [-3.82, -7.77, 19.35], [2.45, -10.33, 19.88], [-1.68, -5.13, 19.27], [0.74, -5.53, 30.92], [-0.58, -8.79, 30.53], [2.51, -7.34, 30.51], [2.51, -3.71, 30.51], [4.43, -5.53, 30.14], [1.97, -2.26, 28.34], [0.83, -5.53, 27.73], [-2.27, -10.49, 27.9], [3.92, -7.1, 27.89], [-0.31, -2.26, 27.22], [3.54, -5.52, 25.8], [-3.74, -8.79, 25.16], [5.54, -7.15, 25.16], [-0.64, -10.44, 25.16], [1.36, -5.53, 24.53], [-1.06, -8.77, 23.07], [4.08, -5.5, 22.5], [1.05, -3.97, 22.45], [0.97, -7.14, 22.45], [-3.3, -8.77, 21.77], [0.59, -5.55, 20.34], [-0.58, -2.36, 20.11], [2.65, -7.54, 20.16], [2.4, -3.95, 19.18], [4.55, -5.43, 19.2]], "relaxed_positions_A": [[0.0, -5.2, 7.48], [-2.06, -3.42, 7.8], [0.0, -1.78, 7.92], [-2.07, -5.9, 9.12], [-2.06, -3.42, 10.44], [0.0, -1.6, 10.7], [0.0, -6.34, 10.91], [0.0, -3.91, 12.17], [-0.03, -1.49, 13.43], [-0.0, -6.22, 13.65], [-2.05, -4.41, 13.98], [4.04, -8.53, 15.17], [-0.0, -6.09, 16.4], [-1.96, -4.18, 16.88], [0.02, -2.37, 16.8], [-2.21, -6.87, 17.7], [4.13, -5.2, 7.48], [2.07, -3.42, 7.8], [-2.06, -8.31, 7.92], [2.06, -5.9, 9.12], [2.07, -3.42, 10.44], [-2.06, -8.13, 10.7], [4.13, -6.34, 10.91], [-2.06, -10.44, 12.17], [-2.02, -8.01, 13.42], [4.14, -6.23, 13.63], [2.06, -4.42, 13.85], [-4.13, -8.47, 15.06], [4.11, -6.11, 16.36], [1.95, -4.27, 16.52], [-2.13, -9.22, 16.7], [2.07, -6.43, 18.16], [-4.12, -5.2, 7.48], [0.01, -9.96, 7.8], [2.07, -8.31, 7.92], [-0.0, -12.43, 9.12], [0.0, -9.95, 10.44], [2.07, -8.13, 10.7], [-4.13, -6.34, 10.91], [2.06, -10.44, 12.17], [2.05, -8.01, 13.42], [-4.11, -6.2, 13.59], [0.01, -10.95, 13.93], [0.06, -8.54, 15.18], [-4.14, -5.84, 16.24], [-0.09, -10.83, 16.74], [2.07, -9.0, 17.11], [-5.83, -6.66, 18.2], [0.73, -12.05, 30.96], [-0.6, -2.25, 30.57], [-3.69, -7.33, 30.54], [2.5, -10.24, 30.55], [-1.77, -5.52, 30.18], [1.96, -8.79, 28.38], [0.82, -12.05, 27.76], [-2.28, -3.95, 27.93], [-2.28, -7.09, 27.93], [-0.32, -8.79, 27.26], [-2.66, -5.51, 25.83], [2.44, -8.78, 25.2], [-0.66, -7.14, 25.2], [-0.65, -3.9, 25.19], [-4.84, -5.52, 24.56], [-0.94, -2.29, 23.22], [-2.14, -5.55, 22.49], [0.91, -10.41, 22.49], [-5.21, -7.14, 22.55], [2.98, -8.87, 22.13], [0.7, -12.09, 20.48], [-0.47, -8.74, 19.67], [-3.81, -7.73, 19.35], [2.49, -10.31, 19.87], [-1.65, -5.13, 19.27], [0.73, -5.52, 30.96], [-0.6, -8.78, 30.57], [2.5, -7.33, 30.54], [2.5, -3.71, 30.55], [4.42, -5.52, 30.18], [1.96, -2.26, 28.38], [0.82, -5.52, 27.76], [-2.28, -10.48, 27.93], [3.91, -7.09, 27.93], [-0.32, -2.25, 27.26], [3.53, -5.51, 25.83], [-3.75, -8.78, 25.2], [5.53, -7.14, 25.2], [-0.65, -10.43, 25.19], [1.35, -5.52, 24.56], [-1.08, -8.76, 23.07], [4.07, -5.49, 22.51], [1.04, -3.97, 22.48], [0.96, -7.14, 22.47], [-3.33, -8.76, 21.76], [0.63, -5.55, 20.33], [-0.53, -2.35, 20.12], [2.7, -7.47, 20.18], [2.4, -3.95, 19.12], [4.58, -5.41, 19.17]], "largest_force_eV_per_A": 0.018}, "run_times": ["structure search with the learned potential PET-MAD and D3 (98 atoms): 174 s on 16 vCPUs (AMD EPYC).", "r²SCAN+rVV10 relaxation of a slab in our DFT code, 5 runs (48 to 98 atoms): 40 to 206 s each on 16 vCPUs (Intel Xeon).", "r²SCAN+rVV10 single point of a slab in our DFT code, 5 runs (48 to 98 atoms): 85 to 508 s each on 16 vCPUs (Intel Xeon)."]}